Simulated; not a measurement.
{"formula": "La2CoCrO6", "space_group": "R-3", "property": "relaxed structure and formation energy", "method": {"name": "r²SCAN+U (U = 2.3 eV on Co and 1 eV on Cr)", "program": "dft", "known_error": "On oxides and halides with a U in our tests, it missed measured formation enthalpies by 0.03 eV per atom and volumes by 1% on average. Its competing phases and elements may have used any of our builds. Put on one zero, their energies agreed within 0.13 meV per atom in nine of ten, but about one magnetic run in fifty ended in another state."}, "notes": ["A learned potential took the relaxation's first steps, and DFT finished it. No distortion of lower symmetry was looked for, except any that an order of spins or orbitals brings, so the crystal may be unstable against one.", "The hull is built from a list of measured and predicted phases of these elements, in the same method. Most of those were relaxed by a learned potential and then loosely by DFT, which in a few left the potential's cell as it was.", "The energies of the metals with a U, and of O₂, F₂ and Cl₂, each have a shift that is fitted to measured formation enthalpies.", "Through its 9 O, La shares faces with 1 Co and 1 Cr, edges with 6 La, 3 Co and 3 Cr, and corners with 6 La. Through its 6 O, Co shares faces with 2 La, edges with 6 La, and corners with 6 Cr. Through its 6 O, Cr shares faces with 2 La, edges with 6 La, and corners with 6 Co.", "The formation energy is relative to double hcp La, Co's fitted energy, Cr's fitted energy and O₂'s fitted energy.", "In our tests on oxides, the gap in r²SCAN with a U missed measured ones by 0.5 eV on average, and was about as often too wide as too narrow.", "r²SCAN+U can choose the wrong magnetic order, or give one to a crystal that really has none."], "structure": {"cell": {"a": 5.486, "c": 13.17}, "sites": [["La", "6c", 0, 0, 0.2494], ["Co", "3a", 0, 0, 0], ["Cr", "3b", 0, 0, 0.5], ["O", "18f", 0.0043, 0.444, 0.7493]], "relaxed_in": "r²SCAN+U (U = 2.3 eV on Co and 1 eV on Cr)", "before_relaxation": {"source": "a calculated one from the Alexandria database", "space_group": "R-3", "cell": {"a": 5.543, "c": 13.222}, "sites": [["La", "6c", 0, 0, 0.2489], ["Co", "3a", 0, 0, 0], ["Cr", "3b", 0, 0, 0.5], ["O", "18f", 0.0062, 0.4375, 0.7492]]}}, "values": {"formation_energy_eV_per_atom": -2.873, "energy_above_hull_meV_per_atom": 0, "band_gap_eV": 1.65, "gap_is_direct": true, "least_direct_gap_eV": 1.65, "density_g_per_cm3": 7.04, "volume_Å3_per_atom": 11.44, "magnetic_order": "ferromagnetic", "kind_of_order_is_decided_in_this_method": true, "net_moment_μB_per_formula_unit": 3.0, "dimensions_of_bonding": 3, "is_polar": false, "nearest_neighbours_Å": {"Co–O": 1.93, "Cr–O": 1.97, "La–O": 2.42}, "neighbours": {"La": "9 O (3 at 2.42, 3 at 2.71 and 3 at 2.74 Å) [3 more O at 3.06 Å]", "Co": "6 O at 1.93 Å [CoO₆ octahedron]", "Cr": "6 O at 1.97 Å [CrO₆ octahedron]", "O": "1 Co at 1.93 Å, 1 Cr at 1.97 Å (Co–O–Cr 161°) and 3 La (1 at 2.42, 1 at 2.71 and 1 at 2.74 Å)"}, "shortest_distances_of_other_pairs_Å": {"La–Co": 3.28, "La–Cr": 3.3, "La–La": 3.84, "Co–Cr": 3.85}, "lowest_mixture_of_other_formulas": [{"formula": "La4Co3CrO12", "space_group": "P-1", "share_of_atoms": 0.667, "formation_energy_eV_per_atom": -2.711, "structure_is_by_analogy": true}, {"formula": "LaCrO3", "space_group": "Pnma", "share_of_atoms": 0.333, "formation_energy_eV_per_atom": -3.199, "structure_is_from": "the Materials Project"}], "energy_above_that_mixture_meV_per_atom": 0}, "notes_on_the_results": {"notes": ["Another structure of this formula, one built by analogy with a form of La₂CoMnO₆, in space group P2_1/c, lies 1 meV per atom below the crystal, which counts as a tie, and has nearly the same volume.", "Occupations of the d shells' natural orbitals, out of 1 for each spin, with U = 2.3 eV on Co and 1 eV on Cr: Co, majority 0.99 × 3, 0.33 × 2 and minority 0.99 × 3, 0.29 × 2; Cr, majority 0.98, 0.97 × 2, 0.31 × 2 and minority 0.23 × 2, 0.11 × 3.", "The band gap is direct, at the zone-boundary point k = (0, 0.5, 1). Both edges of the gap belong to the majority spin. Here k is in the reciprocal axes of the conventional cell."]}, "run_times": {"relaxation_and_ground_state": ["The learned potential PET-OMat, first guess at the structure, which DFT may not use (10 atoms): 10 s on 4 vCPUs (AMD EPYC).", "r²SCAN+U single point, 14 runs: from 6 s (10 atoms, 4×4×4 k-mesh, light settings) to 74 s (20 atoms, 32 k-points, spin-polarised, light settings) on 4 vCPUs (AMD EPYC), summing to 5.1 min.", "r²SCAN+U single point, 6 runs (spin-polarised): from 13 s (10 atoms, 400 k-points) to 78 s (20 atoms, 200 k-points) on 16 vCPUs (AMD EPYC), summing to 3.5 min.", "r²SCAN+U search for the lowest filling of the orbitals, 2 runs (10 atoms, 3×3×3 k-mesh, spin-polarised, light settings): 89 s to 2.5 min each on 4 vCPUs (AMD EPYC).", "r²SCAN+U relaxation, 2 runs (spin-polarised): 15 s (10 atoms, 98 k-points, 6 steps) and 58 s (20 atoms, 36 k-points, 8 steps) on 16 vCPUs (AMD EPYC).", "r²SCAN+U single point with band energies, 2 runs (10 atoms, 400 k-points, spin-polarised): 10 s (bands at 10 k-points) and 16 s (bands at 90 k-points) on 16 vCPUs (AMD EPYC).", "Together these used 2.0 vCPU-hours."]}}